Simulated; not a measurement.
{"fragment": "MoI4", "formula": "MoI4", "covered_by": "Mo*, 24 in the cell, or 17.7 a nm²", "face": "Mo₃Si(110)", "about": "Part of a network of reactions for the thermal atomic layer deposition of Mo3Si on itself. The slab was cut from the crystal at rev-vdW-DF2's lattice (a = 4.891 Å), and is 6.7 Å thick, with its lowest 44% of atoms held and Si outermost. In rev-vdW-DF2 it had the lowest surface energy of 15 endings of 5 low-index faces that aren't polar, each in its smallest cell, at chemical potentials midway between those of the film's equilibria with its two neighbouring solids. In rev-vdW-DF2's tests of this slab with Cl, CO and an adatom, a finer k-mesh than the energies' moved an energy of adsorption by up to 0.008 eV (0.5%), a wider cell (where the site was the same) by 0.005 eV (0.3%), and more held layers by 0.05 eV (3.1%), where the percentages are of those energies' mean size.", "method": "Plane-wave PAW DFT in our DFT code. rev-vdW-DF2 made the structures and vibrations, from starts that learned potentials proposed, and r²SCAN+rVV10, optB88-vdW and RPBE are single points on those structures. optB88-vdW is close kin to rev-vdW-DF2, so their agreement shows little. RPBE has no dispersion, so it binds large fragments too weakly, to the slab and to each other. A star marks what is adsorbed. Energies are electronic, with no zero-point energy unless they say so. PET-MAD ran with D3 dispersion. The slab is Mo48Si24, with its lowest 32 atoms held, in a cell of 1.35 nm² by 27.5 Å, with a dipole correction. Its k-mesh is 2×2 shifted for structures and 3×3 shifted for energies, which are extrapolated from a Gaussian smearing of 0.2 eV. Each energy had a search for lower electronic states. rev-vdW-DF2's also tested for a magnet, and the other methods have spin only where it found one. In a bond or a structure the slab's atoms are marked (s) and the layer's (l), and z is from the slab's highest atom under the layer alone. Atoms count as bonded within 1.22 times the sum of their covalent radii plus 0.1 Å, and hollows of different stacking aren't told apart. Wavenumbers are with the slab held still, so by the reduced mass the stretch of a bond to one of its atoms is too low, by up to about half where that atom is much the lighter. The layer is held still too, so the stretch of a heavy atom's bond to one of its light atoms can be several times too low. The layer serves as the surface. Its atoms stay near their places in the lowest arrangement found in which all touch the slab, and none of the slab's moves by over about 1.8 Å. Each energy is taken against that layer alone. Whatever the equation names is added to the whole layer. Whether such a layer would form, or last at a process's temperature, isn't tested here.", "the_layer_alone_in_rev-vdW-DF2": {"copies_by_their_bonds": {"Mo to 3 Mo and 3 Si": 8, "Mo to 2 Mo and 2 Si": 8, "Mo to 1 Si": 8}, "contacts_of_bonding_length_between_copies": {"Mo–Mo": 80}}, "known_errors": ["Against 9 binding energies of H, O and small molecules on Ru, Rh and Ir, derived from measurements, the mean absolute error was 0.33 eV (29% of the mean size) in rev-vdW-DF2, 0.49 (43%) in r²SCAN+rVV10, 0.33 (29%) in optB88-vdW and 0.29 (25%) in RPBE. In rev-vdW-DF2, all of them were too strong. RPBE's error is mostly that of NH₃ and two alkanes, which it binds too weakly or not at all. In rev-vdW-DF2, 7 differences between them of over 0.2 eV (0.61 on average) were 25% off, and 100% had the right sign. So rev-vdW-DF2 missed our pass mark (0.2 eV and 25%, with differences under 50% off and 85% right in sign). Trends between faces are barely tested. No measured case had a halogen, a precursor or a large ligand, or was on Mo or a compound.", "In all 26 whole reactions that were checked against tabulated enthalpies (of metal halides, carbonyls and RuO₄), all four methods put the way from the gaseous precursor to the film too far uphill, by a mean 1.6 to 1.9 eV a molecule (47% to 57% of the mean size). Their spread doesn't show this error, and how it's shared among the steps is unknown.", "That check is of clean faces. Among spectators only two values were checked, water's binding among O on Ru and CO's barrier to burning among O on Rh (with 0.44 of a layer, against the measured 0.5), and the mean absolute error was 0.18 eV (20% of the mean size) in rev-vdW-DF2, 0.33 (37%) in r²SCAN+rVV10, 0.18 (21%) in optB88-vdW and 0.27 (30%) in RPBE. These are too few for a pass.", "A lower arrangement may exist. A fragment that is no step's reactant has seldom had such a start.", "Of 161 random states and tops on covered faces, a search twice as long from another seed found one lower by over 0.1 eV for 29 (18%), by 1.12 eV at most, and only a higher one for 25. It found one for 1 of the 2 that had none.", "In 14 random cases with no spin in the narrower cells, VASP's r²SCAN+rVV10 gave the saddles' heights over their two ends within 0.008 eV of this program's on average (1.0% of their mean size), and 0.04 eV at worst."], "search": "The learned potential PET-MAD relaxed 112 starts. The starts brought the free molecule down onto the layer, so a lower form may lie behind a barrier. Another learned potential relaxed the lowest again, with more starts. DFT relaxed 4 of the proposed structures.", "reaction": "MoI4(g) → MoI4*", "its_energy_eV": {"covered": {"rev-vdW-DF2": -7.34, "r²SCAN+rVV10": -7.67, "optB88-vdW": -7.21, "RPBE": -5.07, "range": "2.60 eV, 38% of their mean size (0.46 eV without RPBE)", "signs": "agree"}}, "in_rev-vdW-DF2": {"bonded": "Mo to 3 Mo; I to 4 Mo; I to 2 Mo (×2); I to 3 Mo", "bonds_to_the_slab_Å": {"Mo1–Mo(l)": [2.21, 3.29, 3.29], "I2–Mo(l)": [2.97, 2.98, 3.17, 3.17], "I3–Mo(l)": [2.79, 3.01], "I4–Mo(l)": [2.95, 2.95, 2.95], "I5–Mo(l)": [2.78, 3.01]}, "own_bonds_Å": {"Mo1–I2": 2.81, "Mo1–I3": 2.95, "Mo1–I4": 3.05, "Mo1–I5": 2.96}, "bader_charge_e": -1.31, "bader_charges_e": {"Mo1": 0.4, "I2": -0.4, "I3": -0.45, "I4": -0.41, "I5": -0.45}, "work_function_eV": {"the_layer_alone": 4.19, "with_it": 4.07}, "wavenumbers_cm-1": "37 42 49 60 63 64 65 75 87 100 104 118 121 148 219", "structure_Å": "Mo1 0.00 0.00 4.57; I2 -1.61 -2.28 4.19; I3 2.41 -1.66 4.98; I4 1.75 2.48 4.29; I5 -2.37 1.71 4.98; Mo(l) 0.40 0.58 2.48; Mo(l) 1.13 -2.38 2.61; Mo(l) -2.63 0.28 2.61; Mo(l) -3.17 -2.32 1.65; Mo(l) -1.13 -3.76 1.65; Mo(l) 4.23 -2.01 2.61; Mo(l) 0.84 3.35 1.63; Mo(l) 2.88 1.91 1.63; Mo(l) -3.31 3.32 2.61"}, "notes": ["So that value says nothing of the layer's effect, and isn't given."], "doubts": ["Some of these results are doubtful; see the notes after them."], "notes_on_the_results": {"doubts": ["In rev-vdW-DF2 3 of 4 starts of MoI4* didn't stay as they were. The lowest of those became MoI2* + 2 I*, 3.22 eV below the given state, which may be short-lived.", "On PET-MAD 112 of 112 starts of MoI4* broke up, so it may split as it lands. Its state is only the lowest that stayed whole."]}, "run_times": ["a search for a fragment's layers with the learned potential PET-MAD (100 atoms): 3,486 s on 16 vCPUs (AMD EPYC).", "anneals by molecular dynamics, and relaxations with a learned potential, and not DFT (96 atoms): 92 s on one shared H100.", "relaxations with a learned potential, and not DFT, 2 runs (96 to 101 atoms): 1 to 27 s each on one shared H100.", "rev-vdW-DF2 relaxation of a slab in our DFT code, 9 runs (96 to 101 atoms): 214 to 2,758 s each on 16 vCPUs (AMD EPYC, Intel Xeon).", "rev-vdW-DF2 single point on a slab in our DFT code, with a search for lower electronic states, 4 runs (96 to 101 atoms): 47 to 1,042 s each on 16 vCPUs (AMD EPYC, Intel Xeon).", "a search for a fragment's poses with the learned potential PET-MAD (101 atoms): 580 s on 16 vCPUs (AMD EPYC).", "r²SCAN+rVV10 single point on a slab in our DFT code, with a search for lower electronic states, 2 runs (96 to 101 atoms): 324 to 383 s each on 16 vCPUs (Intel Xeon).", "optB88-vdW single point on a slab in our DFT code, with a search for lower electronic states, 2 runs (96 to 101 atoms): 114 to 131 s each on 16 vCPUs (Intel Xeon).", "RPBE single point on a slab in our DFT code, with a search for lower electronic states, 2 runs (96 to 101 atoms): 61 to 107 s each on 16 vCPUs (AMD EPYC).", "rev-vdW-DF2 force constants of an adsorbate by finite differences in our DFT code (101 atoms): 642 s on 16 vCPUs (AMD EPYC)."]}